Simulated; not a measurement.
{"formula": "Dy12Re5C15", "space_group": "P-62m", "property": "electric field gradients and quadrupole couplings", "method": {"name": "r²SCAN", "program": "our DFT code", "known_error": "In our tests on 74 crystals, 83 quadrupole couplings of various elements lay typically 10% from the measured ones, and within 25% four times in five, though small ones can be far off."}, "notes": ["The gradients are for atoms at rest. Vzz is the tensor's principal value of largest size. A coupling is the size of eQVzz/h, for the isotope's tabulated quadrupole moment Q (Stone, IAEA, INDC(NDS)-0833, 2021). A site's number counts its element's sites in the structure's order. The gradients are calculated with harder PAW data than usual, which can change the gradients at elements other than Re by about a tenth.", "Spin–orbit coupling is left out, which can move the gradients at and beside Re. In our tests it moved some heavy elements' by next to nothing, and Bi's in Bi₂Se₃ by over half.", "In our tests on five metals of lanthanides with 4f in the core, each relaxed in both codes, our DFT code's and VASP's gradients at atoms other than the lanthanide and Pt differed by up to a quarter, and small ones and their asymmetries by more.", "Any hyperfine field from the 4f moments of Dy is left out.", "The remaining notes are on the crystal's structure and ground state.", "Dy is calculated as trivalent, with its 4f electrons held in the core, so their moment and levels are left out. Its PAW file is pslibrary's, regenerated with an added f projector that was set by agreement with VASP.", "The ground state's values with spin–orbit coupling are our DFT code's without it, plus the changes that VASP finds in r²SCAN, since our DFT code can't add it with our PAW files that hold 4f electrons in the core."], "values": {"sites": {"Dy1": {"Vzz_1e21_V_per_m2": null}, "Dy2": {"Vzz_1e21_V_per_m2": null}, "Dy3": {"Vzz_1e21_V_per_m2": null}, "Re1": {"Vzz_1e21_V_per_m2": 58.7, "asymmetry": 0.0, "Vzz_axis": "along c", "isotope": "187Re", "quadrupole_coupling_size_MHz": 2752, "highest_NQR_line_MHz": 825}, "Re2": {"Vzz_1e21_V_per_m2": 75.9, "asymmetry": 0.23, "Vzz_axis": "along c", "isotope": "187Re", "quadrupole_coupling_size_MHz": 3561, "highest_NQR_line_MHz": 1058}, "C1": {"Vzz_1e21_V_per_m2": 2.71, "asymmetry": 0.37}, "C2": {"Vzz_1e21_V_per_m2": -2.79, "asymmetry": 0.66}, "C3": {"Vzz_1e21_V_per_m2": -4.41, "asymmetry": 0.46}, "C4": {"Vzz_1e21_V_per_m2": -3.49, "asymmetry": 0.54}}}, "structure": {"cell": {"a": 10.696, "c": 5.083}, "sites": [["Dy", "3f", 0.2055, 0, 0], ["Dy", "3f", 0.574, 0, 0], ["Dy", "6k", 0.1859, 0.4556, 0.5], ["Re", "2c", "1/3", "2/3", 0], ["Re", "3g", 0.847, 0, 0.5], ["C", "3g", 0.214, 0, 0.5], ["C", "3g", 0.5409, 0, 0.5], ["C", "3g", 0.6674, 0, 0.5], ["C", "6j", 0.1895, 0.4693, 0]], "relaxed_in": "r²SCAN", "starting_structure": "a calculated one from the Materials Project"}, "ground_state": {"method": "r²SCAN", "program": "our DFT code", "energy_above_hull_meV_per_atom": 11, "magnetic_order_without_4f_moments": "none"}, "notes_on_the_results": {"notes": ["In 10²¹ V/m², Vzz comes out as −15.2 (asymmetry 0.58) at Dy1, +10.9 (asymmetry 0.49) at Dy2 and +10.8 (asymmetry 0.08) at Dy3. That isn't given as a value, since the 4f electrons are frozen as a round shell, which leaves out their own gradient.", "By Löwdin's projections, Re1's d orbitals hold 5.60 electrons, and dxy + dx²−y² − (dxz + dyz)/2 − dz² is −0.23, with z along the axis of Vzz; Re2's d orbitals hold 5.80 electrons, and dxy + dx²−y² − (dxz + dyz)/2 − dz² is −0.28, with z along the axis of Vzz. These counts move charge from anions to cations, so they compare only between sites with like neighbours, and to about 0.03 electron. A positive imbalance makes Vzz more positive, but uneven p orbitals, which aren't counted, often outweigh it.", "At C1, C2, C3 and C4, a coarser mesh of k-points may change the gradient by up to a quarter, or by 0.04 × 10²¹ V/m² where it is small."]}, "run_times": {"this_property": ["Our DFT code, r²SCAN single point with electric field gradients, 2 runs (32 atoms, 800 eV cutoff): 59 s (128 k-points) and 89 s (250 k-points) on 16 vCPUs (AMD EPYC).", "Our DFT code, r²SCAN single point (32 atoms, 250 k-points): 48 s on 16 vCPUs (AMD EPYC).", "Together these used 52 vCPU-minutes."]}}